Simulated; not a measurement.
{"series": "Ions by the loss of X from ZrX3, in the gas", "what_changes": "the ligand X", "about": "These values are gathered from the members' own records, and the series may have further members that aren't given here. A pair of members is compared in the methods that have both. The methods disagree on it if two put it in opposite orders, each by more than any stated margin, and it's otherwise too close to tell if one is within that margin. Signs are counted likewise. A percentage is null where the mean size is within the margin. Agreement between methods doesn't show that they're right.", "quantities": [{"quantity": "the threshold at 0 K of dissociative attachment, with the electron on what is lost, in eV", "methods_and_checks": ["A threshold is the least energy that an electron has to bring for the parts at rest, with no barrier or resonance calculated, and a negative one means that the step gives out energy. Single points in PySCF, in a triple-zeta basis with diffuse functions (quadruple zeta for CCSD(T)), on ωB97X-D3(BJ) structures, with a shared spin–orbit shift and, unless the value is vertical, zero-point energy. A member may never have been made. Each ion has the lowest form that any start reached. Other isomers weren't searched for, and may lie lower. Thresholds of attachment aren't checked against measurements."], "members": [{"member": "e⁻ + ZrH3 → ZrH2 + H⁻ (X = H)", "ωB97M-V": 2.36, "PBE0-D3(BJ)": 2.36, "r²SCAN-D4": 2.29, "B2GP-PLYP-D3(BJ)": 2.54, "CCSD(T)": 2.43}, {"member": "e⁻ + ZrMe3 → ZrMe2 + CH3⁻ (X = Me)", "note": "The singlet of ZrMe2 lies too close to its triplet to be sure of its spin.", "ωB97M-V": 3.17, "PBE0-D3(BJ)": 3.17, "r²SCAN-D4": 3.11, "B2GP-PLYP-D3(BJ)": 3.21, "CCSD(T)": 3.17}, {"member": "e⁻ + ZrF3 → ZrF2 + F⁻ (X = F)", "note": "The singlet of ZrF2 lies too close to its triplet to be sure of its spin.", "ωB97M-V": 3.6, "PBE0-D3(BJ)": 3.55, "r²SCAN-D4": 3.62, "B2GP-PLYP-D3(BJ)": 3.58, "CCSD(T)": 3.63}, {"member": "e⁻ + ZrCl3 → ZrCl2 + Cl⁻ (X = Cl)", "ωB97M-V": 1.68, "PBE0-D3(BJ)": 1.69, "r²SCAN-D4": 1.72, "B2GP-PLYP-D3(BJ)": 1.78, "CCSD(T)": 1.76}, {"member": "e⁻ + ZrBr3 → ZrBr2 + Br⁻ (X = Br)", "ωB97M-V": 1.25, "PBE0-D3(BJ)": 1.28, "r²SCAN-D4": 1.29, "B2GP-PLYP-D3(BJ)": 1.41, "CCSD(T)": 1.31}, {"member": "e⁻ + ZrI3 → ZrI2 + I⁻ (X = I)", "ωB97M-V": 0.67, "PBE0-D3(BJ)": 0.75, "r²SCAN-D4": 0.73, "B2GP-PLYP-D3(BJ)": 0.96, "CCSD(T)": 0.77}, {"member": "e⁻ + Zr(NH2)3 → Zr(NH2)2 + NH2⁻ (X = NH2, amido)", "note": "The methods disagree on the spin of Zr(NH2)2: the triplet is lower in PBE0-D3(BJ) and r²SCAN-D4, by up to 0.05 eV. The relaxed Zr(NH2)2 is taken as the singlet in every method. In ωB97M-V, Zr(NH2)2 is a mixture of spins (⟨S²⟩ is 0.58, against 0.00 for a pure singlet), and no energy is corrected for that.", "ωB97M-V": 3.81, "PBE0-D3(BJ)": 3.9, "r²SCAN-D4": 3.87, "B2GP-PLYP-D3(BJ)": 3.91, "CCSD(T)": 3.8}, {"member": "e⁻ + Zr(NMe2)3 → Zr(NMe2)2 + NMe2⁻ (X = NMe2, dimethylamido)", "note": "The methods disagree on the spin of Zr(NMe2)2: the triplet is lower in r²SCAN-D4, by up to 0.03 eV. The relaxed Zr(NMe2)2 is taken as the singlet in every method. In ωB97M-V, Zr(NMe2)2 is a mixture of spins (⟨S²⟩ is 0.52, against 0.00 for a pure singlet), and no energy is corrected for that.", "ωB97M-V": 3.38, "PBE0-D3(BJ)": 3.4, "r²SCAN-D4": 3.31, "B2GP-PLYP-D3(BJ)": 3.55}, {"member": "e⁻ + Zr(NEtMe)3 → Zr(NEtMe)2 + NEtMe⁻ (X = NEtMe, ethylmethylamido)", "note": "The methods disagree on the spin of Zr(NEtMe)2: the triplet is lower in r²SCAN-D4, by up to 0.03 eV. The relaxed Zr(NEtMe)2 is taken as the singlet in every method. In ωB97M-V, Zr(NEtMe)2 is a mixture of spins (⟨S²⟩ is 0.55, against 0.00 for a pure singlet), and no energy is corrected for that.", "ωB97M-V": 3.23, "PBE0-D3(BJ)": 3.25, "r²SCAN-D4": 3.15, "B2GP-PLYP-D3(BJ)": 3.39}, {"member": "e⁻ + Zr(OH)3 → Zr(OH)2 + OH⁻ (X = OH, hydroxo)", "note": "The methods disagree on the spin of Zr(OH)2: the singlet is lower in ωB97M-V, by up to 0.05 eV. The relaxed Zr(OH)2 is taken as the triplet in every method.", "ωB97M-V": 4.04, "PBE0-D3(BJ)": 3.97, "r²SCAN-D4": 3.97, "B2GP-PLYP-D3(BJ)": 4.01, "CCSD(T)": 4.01}, {"member": "e⁻ + Zr(OMe)3 → Zr(OMe)2 + OCH3⁻ (X = OMe, methoxo)", "note": "The methods disagree on the spin of Zr(OMe)2: the triplet is lower in PBE0-D3(BJ) and r²SCAN-D4, by up to 0.05 eV. The relaxed Zr(OMe)2 is taken as the singlet in every method. In ωB97M-V, Zr(OMe)2 is a mixture of spins (⟨S²⟩ is 0.52, against 0.00 for a pure singlet), and no energy is corrected for that.", "ωB97M-V": 3.62, "PBE0-D3(BJ)": 3.65, "r²SCAN-D4": 3.65, "B2GP-PLYP-D3(BJ)": 3.77, "CCSD(T)": 3.69}, {"member": "e⁻ + Zr(OEt)3 → Zr(OEt)2 + OEt⁻ (X = OEt, ethoxo)", "note": "The methods disagree on the spin of Zr(OEt)2: the triplet is lower in r²SCAN-D4, by up to 0.03 eV. The relaxed Zr(OEt)2 is taken as the singlet in every method. In ωB97M-V, Zr(OEt)2 is a mixture of spins (⟨S²⟩ is 0.48, against 0.00 for a pure singlet), and no energy is corrected for that.", "ωB97M-V": 3.53, "PBE0-D3(BJ)": 3.56, "r²SCAN-D4": 3.53, "B2GP-PLYP-D3(BJ)": 3.68}, {"member": "e⁻ + Zr(OiPr)3 → Zr(OiPr)2 + OiPr⁻ (X = OiPr, isopropoxo)", "note": "The methods disagree on the spin of Zr(OiPr)2: the triplet is lower in r²SCAN-D4, by up to 0.02 eV. The relaxed Zr(OiPr)2 is taken as the singlet in every method. In ωB97M-V, Zr(OiPr)2 is a mixture of spins (⟨S²⟩ is 0.46, against 0.00 for a pure singlet), and no energy is corrected for that.", "ωB97M-V": 3.46, "PBE0-D3(BJ)": 3.5, "r²SCAN-D4": 3.46, "B2GP-PLYP-D3(BJ)": 3.62}, {"member": "e⁻ + Zr(OtBu)3 → Zr(OtBu)2 + OtBu⁻ (X = OtBu, tert-butoxo)", "note": "In ωB97M-V, Zr(OtBu)2 is a mixture of spins (⟨S²⟩ is 0.44, against 0.00 for a pure singlet), and no energy is corrected for that.", "ωB97M-V": 3.46, "PBE0-D3(BJ)": 3.51, "r²SCAN-D4": 3.46, "B2GP-PLYP-D3(BJ)": 3.62}, {"member": "e⁻ + Zr(SH)3 → Zr(SH)2 + SH⁻ (X = SH, sulfanyl)", "note": "The singlet of Zr(SH)2 lies too close to its triplet to be sure of its spin.", "ωB97M-V": 1.73, "PBE0-D3(BJ)": 1.75, "r²SCAN-D4": 1.75, "B2GP-PLYP-D3(BJ)": 1.87, "CCSD(T)": 1.81}], "agreement": {"margin": 0.05, "all methods": {"on_each_member's_sign": {"agree": 15, "disagree": 0}, "on_each_pair's_order": {"agree": 96, "disagree": 1, "too_close_to_tell": 8}}, "PBE0-D3(BJ) against ωB97M-V": {"on_each_member's_sign": {"agree": 15, "disagree": 0}, "on_each_pair's_order": {"agree": 98, "disagree": 0, "too_close_to_tell": 7}, "mean_difference": 0.02, "mean_absolute_difference_as_percent_of_the_mean_size": 1.3, "mean_absolute_difference_in_changes_between_members_as_percent_of_their_mean_size": 4.0}, "r²SCAN-D4 against ωB97M-V": {"on_each_member's_sign": {"agree": 15, "disagree": 0}, "on_each_pair's_order": {"agree": 101, "disagree": 0, "too_close_to_tell": 4}, "mean_difference": -0.00533, "mean_absolute_difference_as_percent_of_the_mean_size": 1.4, "mean_absolute_difference_in_changes_between_members_as_percent_of_their_mean_size": 5.1}, "B2GP-PLYP-D3(BJ) against ωB97M-V": {"on_each_member's_sign": {"agree": 15, "disagree": 0}, "on_each_pair's_order": {"agree": 98, "disagree": 1, "too_close_to_tell": 6}, "mean_difference": 0.127, "mean_absolute_difference_as_percent_of_the_mean_size": 4.7, "mean_absolute_difference_in_changes_between_members_as_percent_of_their_mean_size": 7.5}, "CCSD(T) against ωB97M-V": {"on_each_member's_sign": {"agree": 10, "disagree": 0}, "on_each_pair's_order": {"agree": 43, "disagree": 0, "too_close_to_tell": 2}, "mean_difference": 0.045, "mean_absolute_difference_as_percent_of_the_mean_size": 2.0, "mean_absolute_difference_in_changes_between_members_as_percent_of_their_mean_size": 3.6}}}, {"quantity": "the threshold at 0 K of dissociative ionisation, in eV", "methods_and_checks": ["A threshold is the least energy that an electron has to bring for the parts at rest, with no barrier or resonance calculated, and a negative one means that the step gives out energy. Single points in PySCF, in a triple-zeta basis with diffuse functions (quadruple zeta for CCSD(T)), on ωB97X-D3(BJ) structures, with a shared spin–orbit shift and, unless the value is vertical, zero-point energy. A member may never have been made. Each ion has the lowest form that any start reached. Other isomers weren't searched for, and may lie lower. The check that follows covers only the members that are marked as within it. On 16 measured thresholds of dissociative ionisation (of halomethanes, three hydrides and three carbonyls), ωB97M-V is off by a mean of 0.25 eV (2.1%), which passes the limit of 3% that was set beforehand, as do its trends."], "members": [{"member": "e⁻ + ZrH3 → ZrH2⁺ + H + 2 e⁻ (X = H)", "ωB97M-V": 9.99, "PBE0-D3(BJ)": 9.98, "r²SCAN-D4": 10.12, "B2GP-PLYP-D3(BJ)": 10.01, "CCSD(T)": 10.12}, {"member": "e⁻ + ZrMe3 → ZrMe2⁺ + CH3 + 2 e⁻ (X = Me)", "ωB97M-V": 9.34, "PBE0-D3(BJ)": 9.29, "r²SCAN-D4": 9.2, "B2GP-PLYP-D3(BJ)": 9.28, "CCSD(T)": 9.39}, {"member": "e⁻ + ZrCl3 → ZrCl2⁺ + Cl + 2 e⁻ (X = Cl)", "ωB97M-V": 12.47, "PBE0-D3(BJ)": 12.44, "r²SCAN-D4": 12.49, "B2GP-PLYP-D3(BJ)": 12.52, "CCSD(T)": 12.54}, {"member": "e⁻ + ZrBr3 → ZrBr2⁺ + Br + 2 e⁻ (X = Br)", "ωB97M-V": 11.63, "PBE0-D3(BJ)": 11.66, "r²SCAN-D4": 11.72, "B2GP-PLYP-D3(BJ)": 11.75, "CCSD(T)": 11.75}, {"member": "e⁻ + ZrI3 → ZrI2⁺ + I + 2 e⁻ (X = I)", "note": "The spin–orbit shift, which is only rough for a transition metal's ions, is 0.30 eV for this value.", "ωB97M-V": 10.67, "PBE0-D3(BJ)": 10.7, "r²SCAN-D4": 10.7, "B2GP-PLYP-D3(BJ)": 10.8, "CCSD(T)": 10.72}, {"member": "e⁻ + Zr(NH2)3 → Zr(NH2)2⁺ + NH2 + 2 e⁻ (X = NH2, amido)", "ωB97M-V": 10.46, "PBE0-D3(BJ)": 10.37, "r²SCAN-D4": 10.32, "B2GP-PLYP-D3(BJ)": 10.47, "CCSD(T)": 10.57}, {"member": "e⁻ + Zr(NMe2)3 → Zr(NMe2)2⁺ + NMe2 + 2 e⁻ (X = NMe2, dimethylamido)", "ωB97M-V": 9.33, "PBE0-D3(BJ)": 9.2, "r²SCAN-D4": 9.14, "B2GP-PLYP-D3(BJ)": 9.34}, {"member": "e⁻ + Zr(NEtMe)3 → Zr(NEtMe)2⁺ (rearranged) + NEtMe + 2 e⁻ (X = NEtMe, ethylmethylamido)", "note": "Zr(NEtMe)2⁺ has 2 new Zr–C contacts at a bonding distance (2.63 Å). So this value isn't comparable with an intact ion's.", "ωB97M-V": 8.85, "PBE0-D3(BJ)": 8.73, "r²SCAN-D4": 8.66, "B2GP-PLYP-D3(BJ)": 8.9}, {"member": "e⁻ + Zr(OH)3 → Zr(OH)2⁺ + OH + 2 e⁻ (X = OH, hydroxo)", "ωB97M-V": 11.79, "PBE0-D3(BJ)": 11.67, "r²SCAN-D4": 11.69, "B2GP-PLYP-D3(BJ)": 11.87, "CCSD(T)": 11.94}, {"member": "e⁻ + Zr(OMe)3 → Zr(OMe)2⁺ + OCH3 + 2 e⁻ (X = OMe, methoxo)", "ωB97M-V": 10.86, "PBE0-D3(BJ)": 10.71, "r²SCAN-D4": 10.68, "B2GP-PLYP-D3(BJ)": 10.93, "CCSD(T)": 11.04}, {"member": "e⁻ + Zr(OEt)3 → Zr(OEt)2⁺ + OEt + 2 e⁻ (X = OEt, ethoxo)", "note": "OEt keeps 1 imaginary mode, of up to 64i cm⁻¹, which pushing the atoms that way didn't remove.", "ωB97M-V": 10.75, "PBE0-D3(BJ)": 10.58, "r²SCAN-D4": 10.56, "B2GP-PLYP-D3(BJ)": 10.83}, {"member": "e⁻ + Zr(OiPr)3 → Zr(OiPr)2⁺ + OiPr + 2 e⁻ (X = OiPr, isopropoxo)", "ωB97M-V": 10.77, "PBE0-D3(BJ)": 10.59, "r²SCAN-D4": 10.56, "B2GP-PLYP-D3(BJ)": 10.83}, {"member": "e⁻ + Zr(OtBu)3 → Zr(OtBu)2⁺ + OtBu + 2 e⁻ (X = OtBu, tert-butoxo)", "ωB97M-V": 10.77, "PBE0-D3(BJ)": 10.56, "r²SCAN-D4": 10.54, "B2GP-PLYP-D3(BJ)": 10.82}, {"member": "e⁻ + Zr(SH)3 → Zr(SH)2⁺ + SH + 2 e⁻ (X = SH, sulfanyl)", "ωB97M-V": 10.78, "PBE0-D3(BJ)": 10.74, "r²SCAN-D4": 10.74, "B2GP-PLYP-D3(BJ)": 10.8, "CCSD(T)": 10.86}], "agreement": {"margin": 0.05, "all methods": {"on_each_member's_sign": {"agree": 14, "disagree": 0}, "on_each_pair's_order": {"agree": 77, "disagree": 5, "too_close_to_tell": 9}}, "PBE0-D3(BJ) against ωB97M-V": {"on_each_member's_sign": {"agree": 14, "disagree": 0}, "on_each_pair's_order": {"agree": 77, "disagree": 3, "too_close_to_tell": 11}, "mean_difference": -0.0886, "mean_absolute_difference_as_percent_of_the_mean_size": 0.9, "mean_absolute_difference_in_changes_between_members_as_percent_of_their_mean_size": 8.2}, "r²SCAN-D4 against ωB97M-V": {"on_each_member's_sign": {"agree": 14, "disagree": 0}, "on_each_pair's_order": {"agree": 77, "disagree": 4, "too_close_to_tell": 10}, "mean_difference": -0.0957, "mean_absolute_difference_as_percent_of_the_mean_size": 1.3, "mean_absolute_difference_in_changes_between_members_as_percent_of_their_mean_size": 12.1}, "B2GP-PLYP-D3(BJ) against ωB97M-V": {"on_each_member's_sign": {"agree": 14, "disagree": 0}, "on_each_pair's_order": {"agree": 80, "disagree": 0, "too_close_to_tell": 11}, "mean_difference": 0.0493, "mean_absolute_difference_as_percent_of_the_mean_size": 0.5, "mean_absolute_difference_in_changes_between_members_as_percent_of_their_mean_size": 4.9}, "CCSD(T) against ωB97M-V": {"on_each_member's_sign": {"agree": 9, "disagree": 0}, "on_each_pair's_order": {"agree": 36, "disagree": 0}, "mean_difference": 0.104, "mean_absolute_difference_as_percent_of_the_mean_size": 1.0, "mean_absolute_difference_in_changes_between_members_as_percent_of_their_mean_size": 4.8}}}, {"quantity": "the threshold at 0 K of dissociative attachment, with the electron on what remains, in eV", "methods_and_checks": ["A threshold is the least energy that an electron has to bring for the parts at rest, with no barrier or resonance calculated, and a negative one means that the step gives out energy. Single points in PySCF, in a triple-zeta basis with diffuse functions (quadruple zeta for CCSD(T)), on ωB97X-D3(BJ) structures, with a shared spin–orbit shift and, unless the value is vertical, zero-point energy. A member may never have been made. Each ion has the lowest form that any start reached. Other isomers weren't searched for, and may lie lower. Thresholds of attachment aren't checked against measurements."], "members": [{"member": "e⁻ + ZrH3 → ZrH2⁻ + H (X = H)", "note": "In the reference determinant of B2GP-PLYP-D3(BJ), ZrH2⁻ is a mixture of spins (⟨S²⟩ is 1.32, against 0.75 for a pure doublet), which makes B2GP-PLYP-D3(BJ) less sure.", "ωB97M-V": 2.42, "PBE0-D3(BJ)": 2.33, "r²SCAN-D4": 2.34, "B2GP-PLYP-D3(BJ)": 2.47, "CCSD(T)": 2.29}, {"member": "e⁻ + ZrMe3 → ZrMe2⁻ + CH3 (X = Me)", "note": "In the reference determinant of B2GP-PLYP-D3(BJ), ZrMe2⁻ is a mixture of spins (⟨S²⟩ is 1.11, against 0.75 for a pure doublet), which makes B2GP-PLYP-D3(BJ) less sure.", "ωB97M-V": 2.5, "PBE0-D3(BJ)": 2.53, "r²SCAN-D4": 2.42, "B2GP-PLYP-D3(BJ)": 2.54, "CCSD(T)": 2.33}, {"member": "e⁻ + ZrCl3 → ZrCl2⁻ + Cl (X = Cl)", "ωB97M-V": 3.72, "PBE0-D3(BJ)": 3.95, "r²SCAN-D4": 3.96, "B2GP-PLYP-D3(BJ)": 3.82, "CCSD(T)": 3.7}, {"member": "e⁻ + ZrBr3 → ZrBr2⁻ + Br (X = Br)", "note": "The methods disagree on the spin of ZrBr2⁻: the quartet is lower in PBE0-D3(BJ) and r²SCAN-D4, by up to 0.22 eV. The relaxed ZrBr2⁻ is taken as the doublet in every method.", "ωB97M-V": 2.84, "PBE0-D3(BJ)": 3.2, "r²SCAN-D4": 3.43, "B2GP-PLYP-D3(BJ)": 3.11, "CCSD(T)": 2.92}, {"member": "e⁻ + ZrI3 → ZrI2⁻ + I (X = I)", "note": "The methods disagree on the spin of ZrI2⁻: the quartet is lower in PBE0-D3(BJ) and r²SCAN-D4, by up to 0.13 eV. The relaxed ZrI2⁻ is taken as the doublet in every method. The spin–orbit shift, which is only rough for a transition metal's ions, is 0.30 eV for this value.", "ωB97M-V": 1.85, "PBE0-D3(BJ)": 2.23, "r²SCAN-D4": 2.23, "B2GP-PLYP-D3(BJ)": 2.28, "CCSD(T)": 1.99}, {"member": "e⁻ + Zr(NH2)3 → Zr(NH2)2⁻ + NH2 (X = NH2, amido)", "note": "In the reference determinant of B2GP-PLYP-D3(BJ), Zr(NH2)2⁻ is a mixture of spins (⟨S²⟩ is 0.95, against 0.75 for a pure doublet), which makes B2GP-PLYP-D3(BJ) less sure.", "ωB97M-V": 4.0, "PBE0-D3(BJ)": 3.99, "r²SCAN-D4": 4.0, "B2GP-PLYP-D3(BJ)": 4.05, "CCSD(T)": 3.9}, {"member": "e⁻ + Zr(NMe2)3 → Zr(NMe2)2⁻ + NMe2 (X = NMe2, dimethylamido)", "note": "In the reference determinant of B2GP-PLYP-D3(BJ), Zr(NMe2)2⁻ is a mixture of spins (⟨S²⟩ is 0.98, against 0.75 for a pure doublet), which makes B2GP-PLYP-D3(BJ) less sure.", "ωB97M-V": 3.49, "PBE0-D3(BJ)": 3.48, "r²SCAN-D4": 3.4, "B2GP-PLYP-D3(BJ)": 3.69}, {"member": "e⁻ + Zr(NEtMe)3 → Zr(NEtMe)2⁻ + NEtMe (X = NEtMe, ethylmethylamido)", "note": "In the reference determinant of B2GP-PLYP-D3(BJ), Zr(NEtMe)2⁻ is a mixture of spins (⟨S²⟩ is 1.06, against 0.75 for a pure doublet), which makes B2GP-PLYP-D3(BJ) less sure.", "ωB97M-V": 3.44, "PBE0-D3(BJ)": 3.41, "r²SCAN-D4": 3.31, "B2GP-PLYP-D3(BJ)": 3.66}, {"member": "e⁻ + Zr(OH)3 → Zr(OH)2⁻ + OH (X = OH, hydroxo)", "ωB97M-V": 5.09, "PBE0-D3(BJ)": 5.1, "r²SCAN-D4": 5.17, "B2GP-PLYP-D3(BJ)": 5.16, "CCSD(T)": 5.06}, {"member": "e⁻ + Zr(OMe)3 → Zr(OMe)2⁻ + OCH3 (X = OMe, methoxo)", "ωB97M-V": 4.45, "PBE0-D3(BJ)": 4.46, "r²SCAN-D4": 4.49, "B2GP-PLYP-D3(BJ)": 4.62, "CCSD(T)": 4.54}, {"member": "e⁻ + Zr(OEt)3 → Zr(OEt)2⁻ + OEt (X = OEt, ethoxo)", "note": "OEt keeps 1 imaginary mode, of up to 64i cm⁻¹, which pushing the atoms that way didn't remove.", "ωB97M-V": 4.45, "PBE0-D3(BJ)": 4.47, "r²SCAN-D4": 4.49, "B2GP-PLYP-D3(BJ)": 4.64}, {"member": "e⁻ + Zr(OiPr)3 → Zr(OiPr)2⁻ + OiPr (X = OiPr, isopropoxo)", "ωB97M-V": 4.54, "PBE0-D3(BJ)": 4.57, "r²SCAN-D4": 4.58, "B2GP-PLYP-D3(BJ)": 4.74}, {"member": "e⁻ + Zr(OtBu)3 → Zr(OtBu)2⁻ + OtBu (X = OtBu, tert-butoxo)", "ωB97M-V": 4.56, "PBE0-D3(BJ)": 4.59, "r²SCAN-D4": 4.64, "B2GP-PLYP-D3(BJ)": 4.78}, {"member": "e⁻ + Zr(SH)3 → Zr(SH)2⁻ + SH (X = SH, sulfanyl)", "ωB97M-V": 2.49, "PBE0-D3(BJ)": 2.68, "r²SCAN-D4": 2.72, "B2GP-PLYP-D3(BJ)": 2.62, "CCSD(T)": 2.48}], "agreement": {"margin": 0.05, "all methods": {"on_each_member's_sign": {"agree": 14, "disagree": 0}, "on_each_pair's_order": {"agree": 83, "disagree": 1, "too_close_to_tell": 7}}, "PBE0-D3(BJ) against ωB97M-V": {"on_each_member's_sign": {"agree": 14, "disagree": 0}, "on_each_pair's_order": {"agree": 86, "disagree": 0, "too_close_to_tell": 5}, "mean_difference": 0.0821, "mean_absolute_difference_as_percent_of_the_mean_size": 2.9, "mean_absolute_difference_in_changes_between_members_as_percent_of_their_mean_size": 13.1}, "r²SCAN-D4 against ωB97M-V": {"on_each_member's_sign": {"agree": 14, "disagree": 0}, "on_each_pair's_order": {"agree": 84, "disagree": 1, "too_close_to_tell": 6}, "mean_difference": 0.0957, "mean_absolute_difference_as_percent_of_the_mean_size": 4.2, "mean_absolute_difference_in_changes_between_members_as_percent_of_their_mean_size": 18.7}, "B2GP-PLYP-D3(BJ) against ωB97M-V": {"on_each_member's_sign": {"agree": 14, "disagree": 0}, "on_each_pair's_order": {"agree": 87, "disagree": 0, "too_close_to_tell": 4}, "mean_difference": 0.167, "mean_absolute_difference_as_percent_of_the_mean_size": 4.7, "mean_absolute_difference_in_changes_between_members_as_percent_of_their_mean_size": 10.0}, "CCSD(T) against ωB97M-V": {"on_each_member's_sign": {"agree": 9, "disagree": 0}, "on_each_pair's_order": {"agree": 34, "disagree": 0, "too_close_to_tell": 2}, "mean_difference": -0.0167, "mean_absolute_difference_as_percent_of_the_mean_size": 2.6, "mean_absolute_difference_in_changes_between_members_as_percent_of_their_mean_size": 9.8}}}]}